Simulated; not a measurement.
{"compound": "CdI2", "formula": "CdI2", "g_per_mol": 366.2, "ligands_with_charges_guessed_from_their_bond_lengths": {"I": "[I-]"}, "crystal": "The start is a measured structure (Gulzari et al., 1971, Acta Crystallographica B (24,1968-38,1982) 27 2293; COD 2106205). As it's used here, it's in P3m1 and is made of endless layers, with 10 CdI2 in a primitive cell.", "method": "Plane-wave PAW DFT in VASP 6.6.1, at 520 eV, without spin–orbit coupling. rev-vdW-DF2 relaxed the crystal, with its cell and in its starting symmetry unless a mode at Γ proved clearly unstable, and the free molecule. r²SCAN-D4, r²SCAN+rVV10 and, in all but the dearest crystals, PBE0-D4 are single points on those structures. The compound is taken to stay this crystal and to evaporate whole: melting, other crystal forms, the loss of a ligand and decomposition weren't calculated, so a value doesn't show that it can be sublimed. Each molecule is in a cube that keeps it over 9 Å from its images, with a dipole correction. The crystal's k-mesh is 4×4×1 for its energies, in a primitive cell of 4.3×4.3×68.3 Å. PBE0's exact exchange is cut off at 7 Å in both phases. No other size of molecule was tried in the vapour. Its vibrations weren't calculated, so it has no vapour pressure, and the crystal's stability is untested.", "known_errors": ["In a check against measurements, rev-vdW-DF2 met our marks for enthalpies and temperatures, but missed our mark for changes between like compounds. They're mostly halides, carbonyls, cyclopentadienyls and β-diketonates, with no amide or alkoxide. Some vibrations, single points and gases' shapes were redone after its first scores.", "On 69 measured crystals the enthalpy's mean error was 13% in rev-vdW-DF2, 13% in r²SCAN-D4, 19% in r²SCAN+rVV10 and 11% in PBE0-D4, with biases of +8%, +3%, +17% and +3%. Part of that is the measurements', as two of one compound differ by 13% on average, in the 39 that have several. In rev-vdW-DF2 the change between 92 like pairs was off by 14 kJ/mol (81% of its mean size), with the right sign in 40 of the 53 changes of 10 kJ/mol or more.", "On 29, the kelvins at which a measured pressure is reached were off by 8%, 12%, 8% and 12%, in that order of methods, and the pressures by a mean 1.0, 1.6, 1.0 and 1.7 powers of ten. For the 16 metal-organics, hypothetical packings included, log10 of the calculated pressure over the measured one averaged +1.2, +1.9, +0.1 and +2.4, and 9 M(acac)3's entropies of sublimation were 12 to 20% too high, which r²SCAN+rVV10's high enthalpies offset.", "Hypothetical packings were off by 24% in 25 enthalpies and 15% in 6 temperatures, in rev-vdW-DF2. The worst temperature, ZrBr4's, was off by -44%.", "A second DFT program, our DFT code, repeated 44 early crystals' static energies on the same structures. It differed by a mean 1.5% in r²SCAN+rVV10, but was always lower in rev-vdW-DF2: by 4 to 7% for compounds with carbon, and by up to 18% for halides.", "In small crystals, 680 eV (six tested) or finer grids (five) moved the static energies by 0.6% at most. Another 3 Å on the least vacuum and the mesh's least repeat (eleven) moved them by up to 0.3%, or 2% in SbI3. A larger cell for the vibrations moved six crystals' entropies by up to 1.6%, and their lowest optical modes by up to 7%, but in 39 whose first cell had forces of over 0.04 eV/Å it moved the entropy by up to 6%, and in 17 of those a low mode by 10 to 58%. ", "For a random 30 early molecules of over 35 atoms, a longer search of the gas's shapes, from another seed, gained at most 0.6 kJ/mol (0.3% of the static energy). "], "spin": {"net_unpaired_electrons": "0", "about": "No other spin of the crystal's own molecule was calculated."}, "sublimation": [{"change": "CdI2, crystal → CdI2, gas", "static_energy_kJ_per_mol": {"rev-vdW-DF2": 137.7, "r²SCAN-D4": 140.9, "r²SCAN+rVV10": 154.2, "PBE0-D4": 161.4, "range": "23.7 kJ/mol, 16% of their mean size"}, "enthalpy_at_298_K_kJ_per_mol_guessed_as_2RT_less": {"rev-vdW-DF2": 132.7, "r²SCAN-D4": 136.0, "r²SCAN+rVV10": 149.3, "PBE0-D4": 156.5, "range": "23.8 kJ/mol, 17% of their mean size"}}, {"change": "2 CdI2, crystal → Cd2I4 (the dimer), gas", "static_energy_kJ_per_mol": {"rev-vdW-DF2": 201.7, "r²SCAN-D4": 196.6, "r²SCAN+rVV10": 218.8, "PBE0-D4": 236.8, "range": "40.2 kJ/mol, 19% of their mean size"}, "enthalpy_at_298_K_kJ_per_mol_guessed_as_2RT_less": {"rev-vdW-DF2": 196.7, "r²SCAN-D4": 191.6, "r²SCAN+rVV10": 213.9, "PBE0-D4": 231.9, "range": "40.3 kJ/mol, 19% of their mean size"}}], "parts_of_the_first_static_energy_kJ_per_mol": {"the_D4_term_of_r²SCAN-D4": 32.9, "the_D4_term_of_PBE0-D4": 88.1}, "in_rev-vdW-DF2": {"crystal": {"density_g_per_cm3": 5.591, "space_group": "P3m1", "hall_symbol": "P 3 -2\"", "cell_Å_and_degrees": [4.287, 4.287, 68.347, 90.0, 90.0, 120.0], "fractional_sites": "I 0.6667 0.3333 0.8503; I 0.0000 0.0000 0.7998; I 0.6667 0.3333 0.2502; I 0.0000 0.0000 0.1998; I 0.6667 0.3333 0.0502; I 0.0000 0.0000 0.9998; I 0.6667 0.3333 0.5502; I 0.0000 0.0000 0.4998; I 0.6667 0.3333 0.6502; I 0.0000 0.0000 0.5998; I 0.0000 0.0000 0.8998; I 0.6667 0.3333 0.9503; I 0.3333 0.6667 0.0997; I 0.6667 0.3333 0.1502; I 0.6667 0.3333 0.4502; I 0.0000 0.0000 0.3998; I 0.0000 0.0000 0.6998; I 0.6667 0.3333 0.7503; I 0.0000 0.0000 0.2998; I 0.6667 0.3333 0.3502; Cd 0.3333 0.6667 0.8250; Cd 0.3333 0.6667 0.2250; Cd 0.3333 0.6667 0.0250; Cd 0.3333 0.6667 0.5250; Cd 0.3333 0.6667 0.6250; Cd 0.3333 0.6667 0.9250; Cd 0.0000 0.0000 0.1250; Cd 0.3333 0.6667 0.4250; Cd 0.3333 0.6667 0.7250; Cd 0.3333 0.6667 0.3250"}, "gas": {"CdI2": {"search": "The learned potential OrbMol-v2 relaxed 16 shaken starts, with its groups turned and its ligands swung about the metal. DFT relaxed the shape that it has in the crystal's start, and the potential's lowest. They ended within 0.3 kJ/mol.", "net_unpaired_electrons": 0, "ligand_atoms_at_bonding_distance": "Cd has 2 I", "dipole_D": 0.0, "structure_Å": "I -1.304 -1.571 1.604; I 1.304 1.571 -1.604; Cd 0.000 0.000 0.000"}, "Cd2I4 (the dimer)": {"search": "The learned potential OrbMol-v2 relaxed 24 shaken starts, with its groups turned and its ligands swung about the metal. DFT relaxed the shape that it has in the crystal's start, and the potential's lowest. They ended within 0.3 kJ/mol.", "net_unpaired_electrons": 0, "ligand_atoms_at_bonding_distance": "Cd has 3 I (×2)", "dipole_D": 0.0, "structure_Å": "I 2.604 2.760 2.423; I -1.693 0.666 1.061; I 1.693 -0.666 -1.061; I -2.604 -2.760 -2.423; Cd -1.085 -1.150 -1.010; Cd 1.085 1.150 1.010"}}}, "run_times": ["rev-vdW-DF2 relaxation of a crystal and its cell in VASP (30 atoms): 612 s on 16 vCPUs (AMD EPYC).", "single points on a crystal, up to r²SCAN+rVV10, in VASP (30 atoms): 525 s on 16 vCPUs (AMD EPYC).", "single points on a crystal, up to PBE0, in VASP (30 atoms): 5,678 s on 32 vCPUs (Intel Xeon).", "a search of a molecule's shapes, with the learned potential OrbMol-v2, 2 runs (3 to 6 atoms): 11 to 19 s each on 8 vCPUs (AMD EPYC).", "rev-vdW-DF2 relaxation of a molecule in VASP, 4 runs (3 to 6 atoms): 103 to 1,343 s each on 16 vCPUs (AMD EPYC, Intel Xeon).", "single points on a molecule, up to r²SCAN+rVV10, in VASP, 2 runs (3 to 6 atoms): 197 to 274 s each on 16 vCPUs (AMD EPYC).", "single points on a molecule, up to PBE0, in VASP, 2 runs (3 to 6 atoms): 58 to 63 s each on 16 vCPUs (Intel Xeon)."]}